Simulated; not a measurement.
{"formula": "Nb2Br8Cl", "space_group": "P-1", "property": "electric field gradients and quadrupole couplings", "method": {"name": "r²SCAN+rVV10", "program": "dft", "known_error": "In our tests on 74 crystals, none a known magnet or with a U, 83 quadrupole couplings lay typically 10% from the measured ones, but small ones can be far off, and in four salts with nearly degenerate d orbitals Fe's Mössbauer splittings were mostly 1.6 to 3 times too large."}, "notes": ["The gradients are for atoms at rest. Vzz is the tensor's principal value of largest size. A coupling is the size of eQVzz/h, for the isotope's tabulated quadrupole moment Q (Stone, IAEA, INDC(NDS)-0833, 2021). A site's number counts its element's sites in the structure's order.", "The gradients are those of the magnetic state, whose order, uneven filling of the orbitals or slight distortion can give a site a gradient or an asymmetry that the structure's symmetry forbids. Where it makes a site's atoms differ, the largest is given. An NQR line leaves out the hyperfine field of that order, which would split it.", "The remaining notes are on the crystal's structure and ground state.", "Without a U, the gap in r²SCAN+rVV10 of a compound with moments on an open d shell can be several times too narrow.", "r²SCAN+rVV10 can choose the wrong magnetic order, or give one to a crystal that really has none."], "structure": {"cell": {"a": 6.611, "b": 7.423, "c": 7.949, "alpha": 76.69, "beta": 77.83, "gamma": 74.02}, "sites": [["Nb", "2i", 0.1179, 0.8796, 0.2884], ["Br", "2i", 0.1838, 0.2739, 0.6271], ["Br", "2i", 0.1965, 0.8037, 0.6015], ["Br", "2i", 0.3408, 0.1134, 0.1967], ["Br", "2i", 0.3883, 0.6056, 0.2056], ["Cl", "1a", 0, 0, 0]], "relaxed_in": "r²SCAN+rVV10", "starting_structure": "a calculated one from the Alexandria database"}, "values": {"sites": {"Nb": {"Vzz_1e21_V_per_m2": -5.66, "asymmetry": 0.41, "isotope": "93Nb", "quadrupole_coupling_size_MHz": 43.8, "highest_NQR_line_MHz": 7.19}, "Br1": {"Vzz_1e21_V_per_m2": 15.3, "asymmetry": 0.35, "isotope": "79Br", "quadrupole_coupling_size_MHz": 114, "highest_NQR_line_MHz": 58.0}, "Br2": {"Vzz_1e21_V_per_m2": -22.7, "asymmetry": 0.45, "isotope": "79Br", "quadrupole_coupling_size_MHz": 170, "highest_NQR_line_MHz": 87.6}, "Br3": {"Vzz_1e21_V_per_m2": 15.6, "asymmetry": 0.28, "isotope": "79Br", "quadrupole_coupling_size_MHz": 116, "highest_NQR_line_MHz": 58.9}, "Br4": {"Vzz_1e21_V_per_m2": 17.0, "asymmetry": 0.02, "isotope": "79Br", "quadrupole_coupling_size_MHz": 127, "highest_NQR_line_MHz": 63.6}, "Cl": {"Vzz_1e21_V_per_m2": 14.5, "asymmetry": 0.6, "Vzz_axis": "towards a neighbouring Nb", "isotope": "35Cl", "quadrupole_coupling_size_MHz": 28.7, "highest_NQR_line_MHz": 15.2}}}, "ground_state": {"method": "r²SCAN+rVV10", "program": "dft", "energy_above_hull_meV_per_atom": 73, "magnetic_order": "antiferromagnetic"}, "notes_on_the_results": {"notes": ["By Löwdin's projections, Cl's p orbital along the axis of Vzz holds 1.65 electrons, and the two across it 1.85 each on average. These counts move charge from anions to cations, so they compare only between sites with like neighbours, and to about 0.03 electron. In our tests such counts followed large changes of a gradient, but not always those of about 10%.", "The remaining notes are on the crystal's structure and ground state.", "The crystal's relaxation began in space group C2/m with 11 atoms in the primitive cell, and didn't keep that symmetry."]}, "run_times": {"this_property": ["r²SCAN+rVV10 single point with electric field gradients (22 atoms, 64 k-points, spin-polarised): 56 s on 16 vCPUs (Intel Xeon).", "r²SCAN+rVV10 single point (22 atoms, 64 k-points, spin-polarised): 94 s on 16 vCPUs (Intel Xeon).", "Together these used 40 vCPU-minutes."]}}